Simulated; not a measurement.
{"formula": "Au2Al", "space_group": "Pnma", "property": "surface energy and work function", "of": {"face": "(0 1 3)", "termination": "AuAl, with Au at 0.15 Å beneath it as cut"}, "method": {"name": "r²SCAN on a slab", "program": "dft", "known_error": "In our r²SCAN tests, work functions were 0.2 eV too low on average and up to 0.7 (37 faces of 16 crystals), and five elements' mean surface energies within 21% of measurement; compounds' are untested."}, "notes": ["The surface stress is rough: in our test on one face of a metal, it went from 0.8 to 1.9 N/m with the mesh and the thickness.", "The cut breaks 22.2 Au–Al (2.64 to 2.84 Å) and 17.8 Au–Au (2.79 to 3.26 Å) bonds per nm², for the two new faces together.", "The slab is bare and stoichiometric. A learned potential (PET-OMat) chose its cut and starting positions, from which r²SCAN relaxed it. A reconstruction may have been missed, and no other thickness was tried.", "The values leave out spin–orbit coupling."], "values": {"surface_energy_J_per_m2": 1.09, "work_function_eV": 4.87, "tensile_surface_stress_averaged_over_directions_N_per_m": 2.0, "outer_atoms_move_out_from_slab_middle_A": {"Al": -0.08, "Au": 0.07}}, "structure": {"cell": {"a": 6.791, "b": 3.256, "c": 8.944}, "sites": [["Au", "4c", 0.085, 0.25, 0.1154], ["Au", "4c", 0.149, 0.25, 0.4235], ["Al", "4c", 0.1335, 0.25, 0.7225]], "relaxed_in": "r²SCAN", "starting_structure": "a calculated one from the Materials Project", "slab": {"atoms": 60, "thickness_A": 11.0, "surface_cell": {"a": 6.79, "b": 13.24, "gamma": 90.0}}}, "ground_state": {"method": "r²SCAN", "program": "dft", "energy_above_hull_meV_per_atom": 0, "magnetic_order": "none"}, "run_times": {"this_property": ["The learned potential PET-OMat, first guess at the structure, which DFT may not use (12 atoms): 7 s on 4 vCPUs (AMD EPYC).", "The learned potential PET-OMat, screening and relaxations of candidate slabs, 3 runs (at most 112 atoms): from 46 s (1 face) to 5.1 min (15 faces) on 16 vCPUs, summing to 6.8 min.", "r²SCAN relaxation in a fixed cell, 3 runs (cell with vacuum): from 3.1 min (24 atoms, 72 k-points, 5 steps) to 17 min (60 atoms, 18 k-points, 12 steps) on 16 vCPUs, summing to 28 min.", "r²SCAN single point, 6 runs: from 13 s (12 atoms, 1,088 k-points) to 4.2 min (60 atoms, 42 k-points, cell with vacuum) on 16 vCPUs, summing to 9.1 min.", "Together these used 12 vCPU-hours.", "These runs were for 3 cuts of its faces together."]}}